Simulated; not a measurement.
{"material": "Hf0.5Zr0.5O2 with Sc on 6.25% of the cation sites and compensating vacancies on 1.56% of the O sites, as a (111) film at +2% biaxial strain", "wanted": "its permittivity, stiffness and piezoelectric constants", "series": ["Hf0.5Zr0.5O2 with 2 X on cation sites and 1 anion vacancy, in a cell of 32 formula units, as a (111) film at +2% strain: the element X changes", "Hf0.5Zr0.5O2 with 2 Sc on cation sites and 1 anion vacancy, in a cell of 32 formula units, as a (111) film: the strain changes", "Fluorite oxides with 2 Sc on cation sites and 1 anion vacancy, in a cell of 32 formula units, as a (111) film at +2% strain: the host changes", "Hf0.5Zr0.5O2 with 2n Sc on cation sites and n anion vacancies, in a cell of 32 formula units, as a (111) film at +2% strain: the number n changes"], "method": "Plane-wave PAW DFT in our DFT code, at 0 K, in a neutral periodic cell of 32 formula units, Hf15Zr15Sc2O63, with a smooth cutoff centred at 570 eV (510 in HSE06). Structures were searched with the learned potential PET-MAD, and relaxed on the forces of r²SCAN+rVV10. The cations are in one fixed quasi-random arrangement. Vacancies and guest anions are on the lowest sites that a search of each stress-free phase found. The search for the tetragonal phase leans against forms in which Hf and Zr lose their eighth bond, so such a form can lie lower. The film is a bulk cell with no surfaces, whose plane is held at this strain from the same composition's stress-free polar phase (positive is tensile). It can stretch and shear out of that plane. The other phases are clamped to that plane, each in the lowest of the orientations that fit it best. One that wasn't found may last in an orientation that fits less well. Values in r²SCAN, PBEsol and LDA are each relaxed again in that functional, on its own lattice. Gaps are between the last filled and the first empty level on four k-points that include Γ, after a search for lower electronic states, and HSE06's are on the r²SCAN+rVV10 structures. Optical permittivities and Born charges are by perturbation theory, on k-points that our DFT code refines. The ions' harmonic response, the stiffness and the Berry phases are by finite differences on the k-point (¼, ¼, ¼).", "definitions": "Permittivities are relative and at fixed strain, stiffnesses are at fixed field, and piezoelectric constants are the proper ones. All are those of one domain, with no part from moving walls, hopping defects or a change of phase. Axes 1, 2 and 3 are x, y and z, which lie along or near each cell's a, b and c. In the polar phase a is the long axis, and c points along the polarisation as counted from the fluorite structure. The tetragonal phase has a cell like the fluorite's, and its fourfold axis is that of its largest shift, which is usually a. d33f is along the normal of the film, with the plane across it clamped. A mean is a third of the trace. Stiffnesses are the slopes of the stress in the strained state, and C13 is that of σ3. The effective polar frequency is that at which one vibration with all the Born charges' strength would give the ions' part of the permittivity. The shifts are means along axis 3, for a field or a strain along it, and linearity is tested only there. Coordinations are Hoppe's effective ones.", "known_errors": ["Mean errors of r²SCAN+rVV10 against measurements at room temperature, with marks that were set beforehand: monoclinic and polar fluorites' static permittivity, 17% on 4 values (mark 25%); bulk yttria-stabilised zirconia's static permittivity, 21% on 4 values (mark 20%) and 44% on 1 change with doping, which misses; doped tetragonal and cubic films' static permittivity, 41% on 6 values (mark 25%), which misses; yttria-stabilised zirconia's optical permittivity, 9% on 1 value (mark 10%).", "For HfO2 and its alloys alone, the sizes were off by these amounts: static permittivity −31 to +145% (8 values).", "For ZrO2 and its alloys alone, the sizes were off by these amounts: static permittivity −11 to +27% (6 values); optical permittivity +9% (1 value).", "Laboratories differ by up to about half on these permittivities. Stiffnesses, piezoelectric constants, strained films and uncompensated vacancies weren't checked against measurements.", "Against denser k-meshes, in one or two doped cells, the semilocal permittivities, stiffnesses and e33 moved by 0.2% at most, and the shears' e by under 2%, but the one k-point splits tetragonal HfO2's two equal principal values by up to 6%.", "In 16 polar cells VASP, along our DFT code's patterns of shifts, differed on average by 2.9% in the ions' part of ε33, 3.7% in e33 and 0.6% in C33.", "In 3 doped hafnias, the standard deviation between two or three quasi-random arrangements was 0 to 2% in the monoclinic phase's mean static permittivity, 1 to 5% in the polar one's, 18 to 39% in the tetragonal one's and 7 to 43% in e33.", "In 5 doped zirconias, the standard deviation between two or three quasi-random arrangements was 0 to 1% in the monoclinic phase's mean static permittivity, 1 to 10% in the polar one's, 2 to 7% in the tetragonal one's and 3 to 32% in e33."], "doubts": ["Some of these results are doubtful; see the notes after them."], "phases": {"polar orthorhombic (Pca2₁)": {"mean_static_permittivity": {"r²SCAN+rVV10": 25.7, "r²SCAN": 26.8, "PBEsol": 27.3, "LDA": 25.4}, "static_permittivity_normal_to_the_film": {"r²SCAN+rVV10": 24.1, "r²SCAN": 24.9, "PBEsol": 25.6, "LDA": 24.3}, "static_permittivity_11_22_33": {"r²SCAN+rVV10": [21.1, 26.9, 29.1], "r²SCAN": [21.5, 28.3, 30.7], "PBEsol": [22.5, 29.0, 30.5], "LDA": [21.3, 26.9, 28.1]}, "mean_optical_permittivity": {"r²SCAN+rVV10": 4.84, "r²SCAN": 4.81, "PBEsol": 5.26, "LDA": 5.27}, "e33_C_per_m2": {"r²SCAN+rVV10": -1.22, "r²SCAN": -1.26, "PBEsol": -1.19, "LDA": -1.2}, "e31_C_per_m2": {"r²SCAN+rVV10": -2.2, "r²SCAN": -2.77, "PBEsol": -2.16, "LDA": -1.47}, "e32_C_per_m2": {"r²SCAN+rVV10": -1.76, "r²SCAN": -1.89, "PBEsol": -1.71, "LDA": -1.53}, "e15_C_per_m2": {"r²SCAN+rVV10": -0.32, "r²SCAN": -0.42, "PBEsol": -0.33, "LDA": -0.19}, "e24_C_per_m2": {"r²SCAN+rVV10": 0.72, "r²SCAN": 0.69, "PBEsol": 0.77, "LDA": 0.83}, "d33f_pm_per_V": {"r²SCAN+rVV10": 0.24, "r²SCAN": 0.2, "PBEsol": 0.53, "LDA": 0.88}, "C11_C22_C33_GPa": {"r²SCAN+rVV10": [311, 377, 381], "r²SCAN": [275, 371, 377], "PBEsol": [300, 361, 365], "LDA": [348, 384, 384]}, "C23_C13_C12_GPa": {"r²SCAN+rVV10": [117, 85, 113], "r²SCAN": [113, 70, 97], "PBEsol": [114, 85, 111], "LDA": [125, 106, 134]}, "C44_C55_C66_GPa": {"r²SCAN+rVV10": [78, 65, 103], "r²SCAN": [76, 55, 97], "PBEsol": [72, 60, 97], "LDA": [76, 70, 107]}, "gap_eV": {"r²SCAN+rVV10": 3.91, "r²SCAN": 3.99, "PBEsol": 3.54, "LDA": 3.49, "HSE06": 5.06}, "lattice_constants_A": {"r²SCAN+rVV10": [5.284, 5.077, 5.112], "r²SCAN": [5.301, 5.088, 5.125], "PBEsol": [5.275, 5.071, 5.104], "LDA": [5.226, 5.033, 5.062]}, "what_explains_them_in_r²SCAN+rVV10": {"angles_deg": [91.4, 91.4, 91.4], "volume_per_cation_site_A3": 34.25, "density_g_per_cm3": 7.792, "by_element": {"Sc": {"coordination": 6.0, "bond_A": 2.142, "bader_charge_e": 2.12, "mean_born_charge_e": 3.92, "shift_against_O_pm_per_MV_per_cm": 1.35, "shift_against_O_pm_per_percent_of_strain": -1.45}, "Hf": {"coordination": 6.6, "bond_A": 2.139, "bader_charge_e": 2.73, "mean_born_charge_e": 5.21, "shift_against_O_pm_per_MV_per_cm": 0.94, "shift_against_O_pm_per_percent_of_strain": -0.88}, "Zr": {"coordination": 6.5, "bond_A": 2.149, "bader_charge_e": 2.69, "mean_born_charge_e": 5.3, "shift_against_O_pm_per_MV_per_cm": 1.08, "shift_against_O_pm_per_percent_of_strain": -0.95}, "O": {"coordination": 3.4, "bond_A": 2.144, "bader_charge_e": -1.36, "mean_born_charge_e": -2.63}}, "mean_stress_in_the_plane_GPa": 6.3, "anions'_mean_polar_shift_A": 0.25, "vacancies'_and_guest_anions'_sites": [{"what": "anion vacancy", "bonded_sites": ["Hf", "Sc", "Zr"], "nearest_dopant_A": 2.1}], "effective_polar_frequency_per_cm": 282, "ions'_part_of_the_permittivity_33": {"linear": 24.3, "between fields of ±1 MV/cm": 24.3}, "with_the_ions_clamped": {"e33_C_per_m2": 0.58, "C33_GPa": 419}, "ions'_part_of_e33_C_per_m2": {"linear": -1.81, "between strains of ±0.5%": -1.81}}}, "tetragonal (P4₂/nmc)": {"orientation": "It has its fourfold axis at about 55° to the film's normal.", "mean_static_permittivity": {"r²SCAN+rVV10": 33.8, "r²SCAN": 37.5, "PBEsol": 38.5, "LDA": 32.4}, "static_permittivity_normal_to_the_film": {"r²SCAN+rVV10": 25.7, "r²SCAN": 26.4, "PBEsol": 27.2, "LDA": 25.4}, "static_permittivity's_principal_values": {"r²SCAN+rVV10": [19.7, 31.9, 49.9], "r²SCAN": [19.8, 32.5, 60.1], "PBEsol": [21.2, 33.6, 60.8], "LDA": [20.7, 31.7, 45.0]}, "mean_optical_permittivity": {"r²SCAN+rVV10": 4.85, "r²SCAN": 4.82, "PBEsol": 5.27, "LDA": 5.29}, "gap_eV": {"r²SCAN+rVV10": 4.48, "r²SCAN": 4.48, "PBEsol": 4.0, "LDA": 3.99, "HSE06": 5.63}, "lattice_constants_A": {"r²SCAN+rVV10": [5.205, 5.104, 5.087], "r²SCAN": [5.225, 5.116, 5.097], "PBEsol": [5.19, 5.101, 5.079], "LDA": [5.137, 5.061, 5.041]}, "share_of_Hf_and_Zr_with_eight_bonds_of_those_that_vacancies_allow": {"r²SCAN+rVV10": 0.46, "r²SCAN": 0.46, "PBEsol": 0.46, "LDA": 0.5}, "what_explains_them_in_r²SCAN+rVV10": {"angles_deg": [91.4, 92.6, 92.0], "volume_per_cation_site_A3": 33.72, "density_g_per_cm3": 7.915, "by_element": {"Sc": {"coordination": 6.0, "bond_A": 2.135, "bader_charge_e": 2.12, "mean_born_charge_e": 3.9, "shift_against_O_pm_per_MV_per_cm": 1.15}, "Hf": {"coordination": 6.6, "bond_A": 2.134, "bader_charge_e": 2.73, "mean_born_charge_e": 5.22, "shift_against_O_pm_per_MV_per_cm": 1.3}, "Zr": {"coordination": 6.4, "bond_A": 2.146, "bader_charge_e": 2.69, "mean_born_charge_e": 5.31, "shift_against_O_pm_per_MV_per_cm": 1.67}, "O": {"coordination": 3.3, "bond_A": 2.142, "bader_charge_e": -1.36, "mean_born_charge_e": -2.63}}, "mean_stress_in_the_plane_GPa": 3.0, "anions'_mean_tetragonal_shift_along_a_b_c_A": [0.28, 0.01, 0.0], "vacancies'_and_guest_anions'_sites": [{"what": "anion vacancy", "bonded_sites": ["Hf", "Hf", "Sc", "Zr"], "nearest_dopant_A": 2.0}], "effective_polar_frequency_per_cm": 240, "ions'_part_of_the_permittivity_33": {"linear": 35.4, "between fields of ±1 MV/cm": 35.3}}}, "monoclinic (P2₁/c)": {"orientation": "It has its long axis (when stress-free) at about 55° to the film's normal, its twofold axis at about 55° to the film's normal and the normal within its obtuse angle.", "mean_static_permittivity": {"r²SCAN+rVV10": 19.4, "r²SCAN": 19.8, "PBEsol": 20.3, "LDA": 19.3}, "static_permittivity_normal_to_the_film": {"r²SCAN+rVV10": 19.8, "r²SCAN": 20.2, "PBEsol": 20.6, "LDA": 19.6}, "static_permittivity's_principal_values": {"r²SCAN+rVV10": [16.7, 20.2, 21.3], "r²SCAN": [16.7, 20.7, 21.9], "PBEsol": [17.1, 21.4, 22.5], "LDA": [16.6, 20.2, 21.2]}, "mean_optical_permittivity": {"r²SCAN+rVV10": 4.83, "r²SCAN": 4.8, "PBEsol": 5.24, "LDA": 5.26}, "gap_eV": {"r²SCAN+rVV10": 3.99, "r²SCAN": 4.09, "PBEsol": 3.59, "LDA": 3.51, "HSE06": 5.15}, "lattice_constants_A": {"r²SCAN+rVV10": [5.117, 5.311, 4.958], "r²SCAN": [5.138, 5.32, 4.971], "PBEsol": [5.111, 5.308, 4.947], "LDA": [5.061, 5.271, 4.906]}, "what_explains_them_in_r²SCAN+rVV10": {"angles_deg": [90.5, 95.2, 90.6], "volume_per_cation_site_A3": 33.54, "density_g_per_cm3": 7.958, "by_element": {"Sc": {"coordination": 6.1, "bond_A": 2.126, "bader_charge_e": 2.11, "mean_born_charge_e": 3.9, "shift_against_O_pm_per_MV_per_cm": 0.52}, "Hf": {"coordination": 6.7, "bond_A": 2.123, "bader_charge_e": 2.72, "mean_born_charge_e": 5.17, "shift_against_O_pm_per_MV_per_cm": 0.55}, "Zr": {"coordination": 6.6, "bond_A": 2.134, "bader_charge_e": 2.68, "mean_born_charge_e": 5.25, "shift_against_O_pm_per_MV_per_cm": 0.59}, "O": {"coordination": 3.4, "bond_A": 2.126, "bader_charge_e": -1.35, "mean_born_charge_e": -2.6}}, "mean_stress_in_the_plane_GPa": -2.4, "vacancies'_and_guest_anions'_sites": [{"what": "anion vacancy", "bonded_sites": ["Hf", "Sc", "Zr"], "nearest_dopant_A": 2.0}], "effective_polar_frequency_per_cm": 341, "ions'_part_of_the_permittivity_33": {"linear": 15.6, "between fields of ±1 MV/cm": 15.6}}}}, "changes": {"from": "Hf0.5Zr0.5O2 with Sc on 6.25% of the cation sites and compensating vacancies on 1.56% of the O sites, as a (111) film at 0% biaxial strain", "the polar phase's static permittivity normal to the film": {"r²SCAN+rVV10": 1.7, "r²SCAN": 1.9, "PBEsol": 1.9, "LDA": 1.9, "methods_agree_on_the_sign": "yes"}, "the polar phase's e33, in C/m²": {"r²SCAN+rVV10": 0.02, "r²SCAN": -0.16, "PBEsol": -0.01, "LDA": 0.15, "methods_agree_on_the_sign": "no"}, "the polar phase's d33 with its plane clamped, in pm/V": {"r²SCAN+rVV10": 1.77, "r²SCAN": 1.84, "PBEsol": 1.95, "LDA": 2.06, "methods_agree_on_the_sign": "yes"}, "the tetragonal phase's static permittivity normal to the film, with its fourfold axis at about 55° to the film's normal": {"r²SCAN+rVV10": -25.8, "r²SCAN": -51.8, "PBEsol": -25.7, "LDA": -16.3, "methods_agree_on_the_sign": "yes"}}, "r²SCAN+rVV10_structure_of_the_polar_phase": {"cell_A": [[10.566, -0.129, -0.129], [-0.125, 10.153, -0.129], [-0.125, -0.129, 10.222]], "fractional_positions": {"Sc": "0.9834 0.9934 0.9967; 0.7793 0.4725 0.7377", "Hf": "0.9832 0.9889 0.5034; 0.0169 0.7600 0.2486; 0.9844 0.4908 0.4972; 0.0167 0.2563 0.7506; 0.7351 0.7560 0.5023; 0.7346 0.2566 0.4992; 0.4943 0.7620 0.7368; 0.5134 0.7577 0.2483; 0.4873 0.4900 0.0026; 0.4872 0.4892 0.5041; 0.5176 0.2606 0.7502; 0.2664 0.9936 0.2484; 0.2329 0.7592 0.0019; 0.2311 0.7595 0.4998; 0.2338 0.2586 0.0031", "Zr": "0.0124 0.7561 0.7520; 0.9825 0.4910 0.9986; 0.0151 0.2546 0.2441; 0.7667 0.9921 0.7493; 0.7693 0.9966 0.2555; 0.7425 0.7671 0.0168; 0.7660 0.4951 0.2532; 0.7373 0.2577 0.0020; 0.4846 0.9899 0.9966; 0.4838 0.9937 0.4980; 0.5138 0.2586 0.2480; 0.2599 0.9970 0.7512; 0.2682 0.4927 0.7532; 0.2666 0.4951 0.2515; 0.2336 0.2577 0.4998", "O": "0.8558 0.8552 0.8757; 0.8829 0.8553 0.6263; 0.8635 0.8568 0.3780; 0.8858 0.8597 0.1307; 0.9154 0.5985 0.8289; 0.8227 0.5911 0.5671; 0.9357 0.5941 0.3233; 0.8175 0.5950 0.0747; 0.8699 0.3481 0.8724; 0.8889 0.3535 0.6220; 0.8605 0.3584 0.3743; 0.8863 0.3632 0.1249; 0.9332 0.0901 0.8169; 0.8156 0.0889 0.5697; 0.9354 0.0941 0.3307; 0.8205 0.0982 0.0810; 0.6103 0.8576 0.8745; 0.6287 0.8914 0.6255; 0.6122 0.8902 0.3765; 0.6360 0.8980 0.1268; 0.5809 0.6502 0.5927; 0.6814 0.6596 0.3252; 0.5747 0.6571 0.0762; 0.6175 0.3970 0.8755; 0.6364 0.3874 0.6235; 0.6128 0.3938 0.3770; 0.6353 0.3931 0.1257; 0.6783 0.1516 0.8265; 0.5690 0.1584 0.5747; 0.6805 0.1587 0.3239; 0.5683 0.1582 0.0718; 0.3562 0.8581 0.8703; 0.3780 0.8634 0.6198; 0.3604 0.8578 0.3709; 0.3882 0.8587 0.1219; 0.4445 0.5960 0.8298; 0.3283 0.6035 0.5832; 0.4354 0.5971 0.3327; 0.3227 0.5960 0.0758; 0.3663 0.3577 0.8760; 0.3885 0.3609 0.6270; 0.3632 0.3615 0.3770; 0.3855 0.3595 0.1257; 0.4348 0.0905 0.8207; 0.3168 0.0950 0.5723; 0.4334 0.0940 0.3236; 0.3203 0.0922 0.0716; 0.1115 0.8901 0.8767; 0.1313 0.8933 0.6246; 0.1131 0.8941 0.3776; 0.1394 0.8886 0.1288; 0.1794 0.6540 0.8261; 0.0728 0.6562 0.5746; 0.1819 0.6583 0.3248; 0.0696 0.6581 0.0742; 0.1160 0.3944 0.8759; 0.1373 0.3952 0.6250; 0.1121 0.3920 0.3742; 0.1372 0.3947 0.1244; 0.1828 0.1619 0.8237; 0.0692 0.1572 0.5751; 0.1838 0.1581 0.3198; 0.0722 0.1596 0.0713"}}, "notes_on_the_results": {"doubts": ["In every method the tetragonal cell has distorted with the cell's own period, and only 46 to 50% of the Hf and Zr that could have eight bonds keep them. That can halve its permittivity."]}, "run_times": ["one phase's search with PET-MAD, and its r²SCAN+rVV10 relaxations in our DFT code, 3 runs (95 atoms): 752 to 953 s each on 4 vCPUs (AMD EPYC).", "one phase's search with PET-MAD, and its r²SCAN+rVV10 relaxations in our DFT code, 3 runs (95 atoms): 1,273 to 1,340 s each on 8 vCPUs (AMD EPYC).", "one phase's r²SCAN+rVV10 relaxations in our DFT code as a clamped film, with starts and steps from PET-MAD, 3 runs (95 atoms): 157 to 614 s each on 8 vCPUs (AMD EPYC).", "r²SCAN+rVV10 relaxations and responses to fields and strains, for 3 phases, in our DFT code (95 atoms): 4,191 s on 16 vCPUs (AMD EPYC).", "the phases relaxed again in r²SCAN, in our DFT code, with steps from PET-MAD (95 atoms): 272 s on 8 vCPUs (AMD EPYC).", "r²SCAN relaxations and responses to fields and strains, for 3 phases, in our DFT code (95 atoms): 2,351 s on 16 vCPUs (AMD EPYC).", "the phases relaxed again in PBEsol, in our DFT code, with steps from PET-MAD (95 atoms): 173 s on 8 vCPUs (AMD EPYC).", "PBEsol relaxations and responses to fields and strains, for 3 phases, in our DFT code (95 atoms): 1,548 s on 16 vCPUs (AMD EPYC).", "the phases relaxed again in LDA, in our DFT code, with steps from PET-MAD (95 atoms): 218 s on 8 vCPUs (AMD EPYC).", "LDA relaxations and responses to fields and strains, for 3 phases, in our DFT code (95 atoms): 1,458 s on 16 vCPUs (AMD EPYC).", "HSE06 single points in our DFT code, with a search for lower electronic states (95 atoms): 32 s on one H200."]}